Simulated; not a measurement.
{"formula": "Mg16Al13", "space_group": "I-43m", "property": "relaxed structure and formation energy", "method": {"name": "r²SCAN", "program": "dft", "known_error": "On alloys and other crystals with few anions or none in our tests, it missed measured formation enthalpies by 0.05 eV per atom and volumes by 1.5% on average. Its competing phases and elements may have used any of our builds. Put on one zero, their energies agreed within 0.13 meV per atom in nine of ten, but about one magnetic run in fifty ended in another state."}, "notes": ["A learned potential took the relaxation's first steps, and DFT finished it. No distortion of lower symmetry was looked for, except any that an order of spins or orbitals brings, so the crystal may be unstable against one.", "The hull is built from a list of measured and predicted phases of these elements, in the same method. Most of those were relaxed by a learned potential and then loosely by DFT, which in a few left the potential's cell as it was.", "The states at the Fermi level are averaged over about 0.1 eV.", "A label such as Mg1 counts that element's sites, in the structure's order.", "The formation energy is relative to hcp Mg and fcc Al.", "The relaxed crystal is itself among the listed phases, one from the Materials Project."], "caution": "Some of these results are doubtful; see the notes after them.", "structure": {"cell": {"a": 10.444}, "sites": [["Mg", "8c", 0.1681, 0.1681, 0.1681], ["Mg", "24g", 0.1434, 0.1434, 0.4576], ["Al", "2a", 0, 0, 0], ["Al", "24g", 0.0906, 0.0906, 0.7247]], "relaxed_in": "r²SCAN", "before_relaxation": {"source": "a calculated one from the Materials Project", "space_group": "I-43m", "cell": {"a": 10.525}, "sites": [["Mg", "8c", 0.1723, 0.1723, 0.1723], ["Mg", "24g", 0.1431, 0.1431, 0.4594], ["Al", "2a", 0, 0, 0], ["Al", "24g", 0.0912, 0.0912, 0.724]]}}, "values": {"formation_energy_eV_per_atom": 0.003, "energy_above_hull_meV_per_atom": 20, "cohesive_energy_eV_per_atom": 2.55, "band_gap_eV": 0.0, "states_at_fermi_level_per_eV_per_atom": 0.32, "unenhanced_sommerfeld_coefficient_mJ_per_K2_per_mol_of_atoms": 0.76, "density_g_per_cm3": 2.16, "volume_Å3_per_atom": 19.64, "magnetic_order": "none", "dimensions_of_bonding": 3, "is_polar": false, "nearest_neighbours_Å": {"Al–Al": 2.68, "Mg–Al": 2.9}, "neighbours": {"Mg1": "7 Al (6 at 3.03 and 1 at 3.04 Å) and 6 Mg (3 at 3.05 and 3 at 3.55 Å)", "Mg2": "5 Al (1 at 2.90, 2 at 2.95 and 2 at 3.15 Å) and 8 Mg (7 at 3.05 to 3.14 and 1 at 3.55 Å)", "Al1": "4 Mg at 3.04 Å and 12 Al at 3.17 Å", "Al2": "4 Al (1 at 2.68, 2 at 2.73 and 1 at 3.17 Å) and 7 Mg at 2.90 to 3.15 Å"}, "lowest_mixture_of_other_formulas": [{"formula": "Mg3Al2", "space_group": "P4_132", "share_of_atoms": 0.819, "formation_energy_eV_per_atom": -0.018, "structure_is_from": "OQMD"}, {"formula": "MgAl2", "space_group": "P6_3/mmc", "share_of_atoms": 0.181, "formation_energy_eV_per_atom": -0.012, "structure_is_from": "the Materials Project"}], "energy_above_that_mixture_meV_per_atom": 20}, "notes_on_the_results": {"notes": ["Another structure of this formula, one from the Materials Project in space group Cm, lies 14 meV per atom below the crystal. That structure has a formation energy of −0.011 eV per atom and 19.5 Å³ per atom, and is listed with 29 atoms in its primitive cell. On its own mesh of k-points, that structure's gap is zero in r²SCAN.", "No moments survive from a start with parallel spins."]}, "run_times": {"relaxation_and_ground_state": ["The learned potential PET-MAD, first guess at the structure, which DFT may not use (29 atoms): 16 s on 4 vCPUs (Intel Xeon).", "r²SCAN single point, 3 runs (29 atoms): from 20 s (6×6×6 k-mesh) to 64 s (3×3×3 k-mesh, spin-polarised) on 4 vCPUs, summing to 1.8 min.", "r²SCAN single point (29 atoms, 4×4×4 k-mesh, spin-polarised, light settings): 9 s on 16 vCPUs (AMD EPYC).", "r²SCAN relaxation, 2 runs (29 atoms): 37 s (4×4×4 k-mesh, 4 steps) and 78 s (6×6×6 k-mesh, 5 steps) on 4 vCPUs (Intel Xeon).", "r²SCAN single point with band energies (29 atoms, 5×5×5 k-mesh, bands at 29 k-points): 71 s on 4 vCPUs (Intel Xeon Platinum 8488C).", "Together these used 23 vCPU-minutes."]}}